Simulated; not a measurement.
{"formula": "C9H7N3OS", "space_group": "P-1", "property": "orbital make-up of the electronic states", "method": {"name": "r²SCAN+rVV10, with Löwdin's projections of the states", "program": "our DFT code", "known_error": "In our tests on 61 crystals, our DFT code and VASP agreed within 0.05 eV on a centre and 1 point on a share nine times in ten, but another choice of orbitals often changes a share by 10 to 60% of itself, and typically moves a centre by 0.1 eV, or by 0.3 for an early metal's d and 0.7 for a metal's p."}, "notes": ["Our DFT code projects the states on free atoms' orbitals, made orthogonal by Löwdin's method, and our own script averages over energy, so counts and shares are approximate.", "A shell's centre is the mean energy of the middle 80% of its filled states, over all its element's atoms, and its marks are the means around their 10% and 90% points. Its count includes its share of the bonds, so a formally empty shell has one too.", "Energies are from the valence-band top, and states are counted down to −12 eV. A shell may have gaps between its marks, so its centre is a mean and needn't be a level. Weight in a distant band can pull a mark far out, and the centre too.", "The shares of the highest filled and the lowest empty state are means over any states that are degenerate with them. Those within 0.3 eV can differ, since a flatter band nearby can outweigh that state.", "The rest of the states lies in shells that aren't named, such as most elements' outer s, or in no orbital, as between the atoms.", "The remaining notes are on the crystal's structure and ground state.", "In a crystal of molecules, the gap in r²SCAN+rVV10 was typically 35 to 45% narrower than by G₀W₀ in our tests."], "caution": "Some of these results are doubtful; see the notes after them.", "structure": {"cell": {"a": 6.599, "b": 7.873, "c": 9.298, "alpha": 70.05, "beta": 78.97, "gamma": 72.08}, "sites": [["C", "2i", 0.0086, 0.3848, 0.3276], ["C", "2i", 0.1443, 0.109, 0.8192], ["C", "2i", 0.2738, 0.0934, 0.6851], ["C", "2i", 0.2962, 0.3048, 0.1341], ["C", "2i", 0.3536, 0.3649, 0.2533], ["C", "2i", 0.3835, 0.2119, 0.8969], ["C", "2i", 0.4336, 0.2719, 0.0134], ["C", "2i", 0.4675, 0.1399, 0.658], ["C", "2i", 0.4756, 0.8011, 0.2348], ["H", "2i", -0.0057, 0.0695, 0.8463], ["H", "2i", 0.1871, 0.5217, 0.5038], ["H", "2i", 0.2229, 0.0452, 0.6054], ["H", "2i", 0.3071, 0.5939, 0.6233], ["H", "2i", 0.3266, 0.7624, 0.2522], ["H", "2i", 0.4282, 0.8683, 0.4462], ["H", "2i", 0.4085, 0.7079, 0.9949], ["O", "2i", 0.4624, 0.6322, 0.7409], ["N", "2i", 0.184, 0.4143, 0.3536], ["N", "2i", 0.1746, 0.5838, 0.588], ["N", "2i", 0.1958, 0.1675, 0.9222], ["S", "2i", 0.0312, 0.2936, 0.1731]], "relaxed_in": "r²SCAN+rVV10", "starting_structure": "a measured one from the Crystallography Open Database"}, "values": {"filled_shells": {"C 2p": {"electrons_per_atom": 2.6, "centre_eV": -5.3, "lower_mark_eV": -9.9, "upper_mark_eV": -1.4}, "H 1s": {"electrons_per_atom": 0.6, "centre_eV": -6.55, "lower_mark_eV": -10.5, "upper_mark_eV": -3.6}, "O 2p": {"electrons_per_atom": 4.7, "centre_eV": -3.33, "lower_mark_eV": -7.1, "upper_mark_eV": -1.1}, "N 2p": {"electrons_per_atom": 3.8, "centre_eV": -4.57, "lower_mark_eV": -10.1, "upper_mark_eV": -0.9}, "S 3p": {"electrons_per_atom": 3.8, "centre_eV": -3.18, "lower_mark_eV": -7.2, "upper_mark_eV": -0.2}}, "shares_within_0.3_eV_of_the_valence_band_top_percent": {"C 2p": 53, "S 3p": 30, "N 2p": 10, "O 2p": 6, "the rest": 1}, "shares_within_0.3_eV_of_the_conduction_band_bottom_percent": {"C 2p": 71, "N 2p": 16, "O 2p": 9, "S 3p": 1, "the rest": 3}, "shares_of_the_highest_filled_state_percent": {"C 2p": 52, "S 3p": 32, "N 2p": 9, "O 2p": 6, "the rest": 1}, "shares_of_the_lowest_empty_state_percent": {"C 2p": 69, "N 2p": 20, "O 2p": 7, "S 3p": 1, "the rest": 3}}, "ground_state": {"method": "r²SCAN+rVV10", "program": "our DFT code", "energy_above_hull_meV_per_atom": 208, "magnetic_order": "none"}, "notes_on_the_results": {"notes": ["What a shell has below the lowest energy that is counted, as in the 2s bands of N, O and F, is left out, so its count can be short. That limit may run through a band here, so the marks and centres of H 1s and N 2p may depend on it.", "The remaining notes are on the crystal's structure and ground state.", "Its volume ends 7% smaller than in the measured structure from which it began. The calculation leaves out thermal and zero-point expansion."]}, "run_times": {"this_property": ["Our DFT code, r²SCAN+rVV10 single point with density of states (42 atoms, 48 k-points, 504-point k-mesh for the density of states): 2.4 min on 16 vCPUs (Intel Xeon)."]}}